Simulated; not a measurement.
{"material": "amorphous Lu₀.₈Al₀.₂O₁.₅ on GaN", "family": "amorphous insulators on GaN and silicon carbide", "design": {"channel": "GaN", "host": "Lu", "guest": "Al", "share": 0.2, "nitrogen": 0}, "what": "one cell of amorphous Lu₀.₈Al₀.₂O₁.₅", "formula": "Al8Lu32O60", "method": "Quenched from the melt with the learned potential PET-MAD, which also gave the vibrations, and relaxed with its cell in r²SCAN (our DFT code). The gap with vibrations is from one snapshot, so its difference from the gap at rest is noisy. A gap is at Γ. It passes over one filled level for every 20 anions, and up to as many empty ones that are spread over fewer than ten atoms. The optical permittivity is from r²SCAN in VASP.", "check_against_measurements": {"summary": "Barriers for holes were compared with 18 photoemission values from three groups, mostly of simple oxides on GaN. A change of insulator within one group's values was 0.63 eV off, against 1.03 eV for predicting no change, but among the metal oxides alone it was hardly better than predicting no change. Barriers for electrons failed the same check (1.6 eV off, no better than no change), and oxynitrides, the interface's own dipole and the other properties are unchecked.", "properties": {"barrier for holes": {"bar": "missed, with an error in a change of 0.63 eV, where 0.5 was allowed and predicting no change gives 1.03", "least_change_taken_as_resolved": "0.65 eV"}}, "failed": {"barrier for electrons": "an error in a change of 1.63 eV, against a bar of 0.50 and 1.60 for predicting no change"}}, "known_limit": "Against 12 measured cases on GaN and SiC, ten of this method's conduction edges were within about 0.8 eV, as often high as low. MgO's was about 3 eV too low, and that of an oxide of Al and Ti 1.5 eV too high. So a change in the barrier for electrons between insulators was no better than predicting none.", "caveats": ["By our own rule, a cell is partly crystallised if its cations' strongest Bragg peak is over half a perfect crystal's. Glassy ones have 0.15 to 0.4 of it, and some lie between.", "The hybrid's gaps of these glasses can miss those of real films by about 2 eV either way. Silica's is 9.9 eV against a measured 8.9 (Afanas'ev and Stesmans, 2000), and MgO's barriers on GaN are 2.3 eV for holes and 0.1 for electrons, against a measured 1.2 and 2.8 (Supardan and colleagues, 2019)."], "quench_ps": 13.8, "partly_crystallised": false, "density_g_cm3": 8.286, "optical_permittivity_zz": 3.492, "gap_ev": {"r2scan": 3.912, "hse06": 5.075, "dielectric_dependent_pbe0": 6.155, "dielectric_dependent_pbe0_with_vibrations": 5.777}, "cations": {"Al": {"anions_around": 4.125, "median_bond_angstrom": 1.768}, "Lu": {"anions_around": 6.094, "median_bond_angstrom": 2.227}}, "largest_force_left_ev_angstrom": 0.055, "structure_from_learned_potential": {"lattice_angstrom": [[11.055, 0.0, 0.0], [0.0, 11.055, 0.0], [0.0, 0.0, 11.055]], "sites_fractional": [["Al", 0.1417, 0.5792, 0.1581], ["Lu", 0.3073, 0.0594, 0.1516], ["Al", 0.7563, 0.4085, 0.9616], ["Lu", 0.268, 0.6723, 0.449], ["Lu", 0.0928, 0.8431, 0.269], ["O", 0.4479, 0.9242, 0.0685], ["O", 0.9188, 0.5289, 0.3705], ["Lu", 0.8189, 0.9178, 0.4639], ["O", 0.1116, 0.3388, 0.4336], ["O", 0.1771, 0.1065, 0.9951], ["O", 0.8961, 0.0234, 0.9724], ["O", 0.5463, 0.7542, 0.2905], ["O", 0.4339, 0.4269, 0.1917], ["Lu", 0.839, 0.0668, 0.1597], ["O", 0.488, 0.7304, 0.5514], ["O", 0.0782, 0.4333, 0.166], ["O", 0.1735, 0.8955, 0.631], ["O", 0.9455, 0.7947, 0.3784], ["Lu", 0.3005, 0.9793, 0.7573], ["O", 0.4337, 0.1354, 0.8023], ["Lu", 0.8005, 0.1565, 0.8656], ["O", 0.4564, 0.0576, 0.2847], ["Al", 0.4485, 0.5938, 0.6306], ["O", 0.3673, 0.5221, 0.5143], ["Lu", 0.5774, 0.9273, 0.2138], ["O", 0.6562, 0.0923, 0.0942], ["Lu", 0.6007, 0.5792, 0.1978], ["Lu", 0.0134, 0.4488, 0.835], ["O", 0.9189, 0.893, 0.6575], ["O", 0.1647, 0.0914, 0.4851], ["O", 0.2163, 0.8797, 0.1166], ["O", 0.5985, 0.5434, 0.3844], ["O", 0.4897, 0.6325, 0.0436], ["Lu", 0.8826, 0.4413, 0.2041], ["O", 0.6579, 0.2817, 0.9036], ["Lu", 0.8756, 0.6965, 0.0454], ["Lu", 0.7513, 0.5679, 0.6588], ["Lu", 0.065, 0.2601, 0.0658], ["O", 0.9151, 0.2431, 0.2123], ["O", 0.2456, 0.858, 0.3857], ["Lu", 0.5254, 0.3932, 0.4725], ["O", 0.7845, 0.639, 0.214], ["O", 0.6815, 0.7531, 0.724], ["O", 0.0253, 0.0108, 0.2065], ["O", 0.6511, 0.0039, 0.5224], ["Lu", 0.0783, 0.7347, 0.7253], ["Lu", 0.5006, 0.1204, 0.4603], ["Lu", 0.3332, 0.7827, 0.9948], ["O", 0.2596, 0.5984, 0.054], ["O", 0.8141, 0.4062, 0.5679], ["Lu", 0.0503, 0.1694, 0.3458], ["O", 0.7151, 0.7797, 0.9768], ["O", 0.0699, 0.3613, 0.6747], ["Lu", 0.2575, 0.3782, 0.3109], ["O", 0.3305, 0.3657, 0.7265], ["O", 0.5843, 0.2488, 0.6032], ["O", 0.4588, 0.8703, 0.8311], ["O", 0.4023, 0.6161, 0.7798], ["O", 0.8731, 0.1622, 0.6966], ["Lu", 0.5641, 0.9007, 0.6632], ["Lu", 0.564, 0.2564, 0.1648], ["Lu", 0.8114, 0.8686, 0.8222], ["O", 0.5673, 0.4907, 0.6434], ["O", 0.6179, 0.2542, 0.3579], ["O", 0.6761, 0.008, 0.806], ["O", 0.8816, 0.5158, 0.0079], ["Al", 0.2495, 0.9579, 0.5054], ["Lu", 0.7715, 0.2231, 0.5454], ["Lu", 0.0227, 0.0547, 0.6338], ["Lu", 0.2918, 0.2344, 0.8946], ["O", 0.204, 0.8555, 0.8699], ["O", 0.1227, 0.6412, 0.5553], ["O", 0.2199, 0.5778, 0.2975], ["O", 0.3672, 0.2776, 0.4452], ["O", 0.3961, 0.4198, 0.9296], ["O", 0.1833, 0.1331, 0.7354], ["O", 0.9699, 0.7891, 0.9007], ["O", 0.1545, 0.3603, 0.9335], ["O", 0.9334, 0.5887, 0.7077], ["Lu", 0.0064, 0.4815, 0.5393], ["Al", 0.5892, 0.6956, 0.4301], ["Al", 0.2949, 0.4962, 0.8203], ["Lu", 0.5292, 0.3328, 0.7694], ["O", 0.7583, 0.9459, 0.2791], ["O", 0.0395, 0.6995, 0.1505], ["O", 0.6924, 0.4089, 0.1176], ["O", 0.1979, 0.2153, 0.2205], ["O", 0.8964, 0.305, 0.9459], ["O", 0.7423, 0.7158, 0.474], ["Lu", 0.5341, 0.042, 0.9389], ["Al", 0.8513, 0.6701, 0.3582], ["O", 0.1599, 0.5775, 0.814], ["Al", 0.3891, 0.5068, 0.0601], ["Lu", 0.2198, 0.2727, 0.5948], ["Lu", 0.5852, 0.6782, 0.8787], ["Lu", 0.0772, 0.9379, 0.9911], ["O", 0.9104, 0.0953, 0.4651], ["O", 0.4192, 0.1799, 0.0482], ["O", 0.6929, 0.5158, 0.8514], ["O", 0.3927, 0.9891, 0.5745]]}, "structure_after_r2scan": {"lattice_angstrom": [[11.162, -0.011, -0.117], [-0.011, 10.805, -0.061], [-0.117, -0.061, 11.258]], "sites_fractional": [["Al", 0.1403, 0.5804, 0.1588], ["Lu", 0.3101, 0.0625, 0.1486], ["Al", 0.7508, 0.4087, 0.9629], ["Lu", 0.2512, 0.6728, 0.4589], ["Lu", 0.0953, 0.8434, 0.2689], ["O", 0.4494, 0.9248, 0.0656], ["O", 0.9153, 0.5231, 0.369], ["Lu", 0.8209, 0.919, 0.4591], ["O", 0.1144, 0.3404, 0.4341], ["O", 0.1787, 0.1055, 0.9966], ["O", 0.8985, 0.0242, 0.9712], ["O", 0.55, 0.759, 0.2906], ["O", 0.4321, 0.4267, 0.1908], ["Lu", 0.8398, 0.0654, 0.1557], ["O", 0.4998, 0.7374, 0.552], ["O", 0.0736, 0.4341, 0.1634], ["O", 0.1882, 0.8769, 0.6271], ["O", 0.9492, 0.795, 0.3763], ["Lu", 0.3048, 0.9716, 0.7565], ["O", 0.4344, 0.1353, 0.8041], ["Lu", 0.8038, 0.1571, 0.8619], ["O", 0.4637, 0.0678, 0.2771], ["Al", 0.4527, 0.6013, 0.6264], ["O", 0.3666, 0.5294, 0.5124], ["Lu", 0.5803, 0.9302, 0.2093], ["O", 0.6566, 0.093, 0.0961], ["Lu", 0.5992, 0.5794, 0.1986], ["Lu", 0.0174, 0.4422, 0.8317], ["O", 0.9284, 0.8933, 0.6639], ["O", 0.1609, 0.0884, 0.4895], ["O", 0.2188, 0.8792, 0.1188], ["O", 0.5955, 0.5446, 0.3816], ["O", 0.4893, 0.6331, 0.042], ["Lu", 0.8809, 0.4403, 0.2005], ["O", 0.6576, 0.2757, 0.9009], ["Lu", 0.8704, 0.7021, 0.0501], ["Lu", 0.7494, 0.5656, 0.6682], ["Lu", 0.0642, 0.2565, 0.0663], ["O", 0.915, 0.2412, 0.2127], ["O", 0.2472, 0.8594, 0.3857], ["Lu", 0.5263, 0.3953, 0.4737], ["O", 0.7829, 0.6421, 0.2157], ["O", 0.6832, 0.7524, 0.7259], ["O", 0.0245, 0.0097, 0.204], ["O", 0.6548, 0.0046, 0.5213], ["Lu", 0.0766, 0.7327, 0.7267], ["Lu", 0.4994, 0.118, 0.4579], ["Lu", 0.3316, 0.7813, 0.9993], ["O", 0.2596, 0.5987, 0.0622], ["O", 0.8074, 0.4061, 0.5666], ["Lu", 0.05, 0.1691, 0.3462], ["O", 0.7142, 0.7876, 0.9762], ["O", 0.068, 0.3509, 0.6722], ["Lu", 0.2581, 0.3807, 0.3145], ["O", 0.3322, 0.3663, 0.7228], ["O", 0.5815, 0.2456, 0.6031], ["O", 0.4656, 0.8687, 0.83], ["O", 0.4055, 0.6206, 0.7721], ["O", 0.8697, 0.1637, 0.6947], ["Lu", 0.569, 0.9064, 0.6644], ["Lu", 0.561, 0.2535, 0.1737], ["Lu", 0.8157, 0.8665, 0.8209], ["O", 0.5666, 0.492, 0.6408], ["O", 0.6197, 0.2547, 0.3644], ["O", 0.6789, 0.0082, 0.806], ["O", 0.8689, 0.5199, 0.0122], ["Al", 0.251, 0.9564, 0.5081], ["Lu", 0.7649, 0.219, 0.5426], ["Lu", 0.021, 0.0623, 0.6369], ["Lu", 0.291, 0.2336, 0.8947], ["O", 0.205, 0.8551, 0.8712], ["O", 0.1091, 0.6323, 0.5596], ["O", 0.2116, 0.5834, 0.3006], ["O", 0.3677, 0.2776, 0.4451], ["O", 0.3914, 0.4229, 0.9263], ["O", 0.1876, 0.1286, 0.7351], ["O", 0.9695, 0.7837, 0.9032], ["O", 0.1508, 0.355, 0.9371], ["O", 0.9321, 0.5828, 0.7133], ["Lu", 0.9969, 0.4726, 0.5389], ["Al", 0.5915, 0.7001, 0.4288], ["Al", 0.3018, 0.5011, 0.8117], ["Lu", 0.5296, 0.3307, 0.7669], ["O", 0.7606, 0.9489, 0.2787], ["O", 0.0383, 0.7024, 0.1473], ["O", 0.6889, 0.405, 0.1173], ["O", 0.1977, 0.2145, 0.2239], ["O", 0.896, 0.3086, 0.9454], ["O", 0.7455, 0.7194, 0.4699], ["Lu", 0.5383, 0.0451, 0.9387], ["Al", 0.8516, 0.6689, 0.3585], ["O", 0.1642, 0.5749, 0.8137], ["Al", 0.3872, 0.505, 0.0595], ["Lu", 0.2222, 0.2706, 0.594], ["Lu", 0.5812, 0.6854, 0.8795], ["Lu", 0.0784, 0.9334, 0.9928], ["O", 0.9129, 0.0989, 0.4671], ["O", 0.4195, 0.1831, 0.0467], ["O", 0.6844, 0.5117, 0.85], ["O", 0.394, 0.994, 0.5741]]}, "run_times": ["r²SCAN and HSE06 on the channel's crystal in our DFT code (4 atoms): 11 s on 16 vCPUs (Intel Xeon).", "melt, quench and vibrations of the glass with PET-MAD, 6 runs (100 atoms): 1,781 to 4,640 s each on 4 vCPUs (AMD EPYC).", "r²SCAN relaxation of the glass in our DFT code, 6 runs (100 atoms): 194 to 373 s each on 16 vCPUs (Intel Xeon).", "levels of the glass in our DFT code, once with HSE06 and twice with dielectric-dependent PBE0, 6 runs (100 atoms): 398 to 687 s each on 16 vCPUs (AMD EPYC, Intel Xeon).", "melt and quench of the insulator on the channel with PET-MAD, 10 runs (287 atoms): 598 to 5,746 s each on 16 vCPUs (AMD EPYC, Intel Xeon).", "r²SCAN relaxation of the stack in our DFT code, 10 runs (377 atoms): 467 to 1,659 s each on 16 vCPUs (AMD EPYC, Intel Xeon)."]}